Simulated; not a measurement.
{"formula": "La4SnAs2Te", "space_group": "P2/m", "property": "optical response and colour of a metal", "method": {"name": "r²SCAN+rVV10", "program": "dft", "known_error": "In our tests on 21 metals, its reflectance near 633 nm missed the measured one by 4 percentage points in the median, but by 19 to 28 in copper, TiN and AuAl₂, and in an earlier test by 38 in VN."}, "notes": ["The spectrum is that of independent particles, without local fields or spin–orbit coupling. The free electrons' damping isn't calculated, but taken as 0.1 eV. The transitions between bands are smeared by 0.1 eV, and their lifetimes, which would smooth peaks and dips, are left out.", "A reflectance is a flat surface's at normal incidence, and the colour is that of its mirror reflection in daylight. They and ε are means over polarisations. The film is free-standing and has that mean ε, and the sunlight is AM1.5G. The sphere is far smaller than the wavelength, and a value for a range is a mean over photon energy. The dip is the lowest clear local minimum from 390 to 750 nm, and its place is only rough.", "r²SCAN+rVV10 misplaces the f levels of La, so the transitions from or to them are unreliable.", "The lowest plasmon is taken as the first energy at which ε₁ rises through zero with an ε₂ under 2, or under 5 if that zero is sharp. The strongest peak of energy loss can lie far higher. Over 8 eV ε₁ often grazes zero, so the plasmon can be many eV wide, and another zero could have counted. Its energy hasn't been tested against measurement."], "values": {"unscreened_plasma_energy_of_free_electrons_eV": 1.74, "least_unscreened_plasma_energy_over_polarisations_eV": 1.46, "polarisation_of_plasmon_and_onset": "in the direction in which the crystal conducts best", "lowest_plasmon_eV": 13.29, "interband_onset_eV": null, "reflectance_percent": {"450 nm": 34, "550 nm": 34, "633 nm": 32, "650 nm": 32}, "permittivity_at_633_nm": {"ε1": 7.4, "ε2": 7.8}, "dip_in_reflectance": {"wavelength_nm": 740, "reflectance_percent": 31}, "interband_ε2": {"0.5 eV": 26, "0.75 eV": 20, "1 eV": 13, "1.25 eV": 10, "1.5 eV": 8.6, "2 eV": 7.9, "3 eV": 8.3, "5 eV": 8.2}, "colour_CIELAB": {"L*": 65, "a*": -1, "b*": 0, "C*": 1}, "sunlight_absorbed_by_an_opaque_piece_percent": 63, "daylight_through_a_10_nm_film_percent": 44, "width_of_hyperbolic_range_eV": 0.0, "absorption_of_a_small_sphere_in_water_um2_per_um3": {"400 to 700 nm": 13, "700 to 1350 nm": 8.1}, "mean_interband_ε2_from_800_to_2500_nm": 15}, "structure": {"cell": {"a": 7.768, "b": 4.426, "c": 7.839, "beta": 108.79}, "sites": [["La", "2m", 0.2381, 0, 0.7297], ["La", "2n", 0.2544, 0.5, 0.2672], ["Sn", "1a", 0, 0, 0], ["As", "1f", 0, 0.5, 0.5], ["As", "1g", 0.5, 0, 0.5], ["Te", "1e", 0.5, 0.5, 0]], "relaxed_in": "r²SCAN+rVV10", "starting_structure": "a calculated one from the Alexandria database"}, "ground_state": {"method": "r²SCAN+rVV10", "program": "dft", "energy_above_hull_meV_per_atom": 38, "magnetic_order": "none"}, "notes_on_the_results": {"notes": ["The free electrons' plasma energy is 1.74 eV (1.9 along b, 1.8 at 32° from a and 1.5 at 51° from c). The plasmon is given for light polarised in the direction in which the crystal conducts best. That polarisation's ε₁ first rises through zero at 0.33 eV, but with an ε₂ of 43 that is too damped to count as a plasmon. The lowest zero that is sharp, or has little loss, is the plasmon at 13.29 eV.", "Up to 8 eV, the mean ε₂ of the transitions between bands has local peaks of 26 at 0.5 eV and 10 at 4.0 eV. For light polarised in the direction in which the crystal conducts best, the ε₂ of the transitions between bands is already over 1 at 0.3 eV, the lowest energy that is looked at, so no onset is given. A clear window, in which it stays under 1 just above the plasmon, is looked for only where the plasmon lies under 5 eV.", "The absorption of a small sphere of it in water has no strong, clear peak between 0.5 and 5 eV, but rises to 46 μm² per μm³ by 5 eV. The sphere's plasmon needs ε₁ near −3.5 and a small ε₂.", "From 5.59 eV to 6.15 eV, ε₁ is negative for one polarisation and positive for another, and that is the widest of several such stretches. But to count as hyperbolic it has to be larger in size than ε₂ in both, and no such range is 0.05 eV wide. Within that stretch it comes nearest at 5.71 eV, where ε is −0.59 + 8.6i at 29° from c and 0.55 + 8.2i along b."]}, "run_times": {"this_property": ["r²SCAN+rVV10 single point with independent-particle optics (8 atoms, 240 k-points, 120-point k-mesh for the optics, 170 bands, k·p interpolation between the k-points): 46 s on 16 vCPUs (AMD EPYC)."]}}